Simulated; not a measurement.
{"formula": "OsTe2", "space_group": "Pa-3", "property": "relaxed structure and ground state", "method": {"name": "PBEsol", "program": "dft", "in_general": "The crystal is relaxed with density functional theory in a plane-wave PAW code, using PBEsol, a GGA functional, with spin. DFT starts from a learned potential's guess (PET-MAD or PET-OMat) where that lies near the starting structure, and from the starting structure too where the guess goes far. A few collinear magnetic orders are tried wherever a moment survives, and the relaxation keeps the starting symmetry unless such an order lowers it. All this is at 0 K, for perfectly ordered crystals, without zero-point energy, spin–orbit coupling, a Hubbard U or long-range dispersion forces."}, "structure": {"cell": {"a": 6.392}, "sites": [["Os", "4a", 0, 0, 0], ["Te", "8c", 0.3718, 0.3718, 0.3718]], "relaxed_in": "PBEsol", "starting_structure": "a measured one from the Crystallography Open Database", "before_relaxation": {"space_group": "Pa-3", "cell": {"a": 6.397}, "sites": [["Os", "4a", 0, 0, 0], ["Te", "8c", 0.3729, 0.3729, 0.3729]]}}, "values": {"volume_Å3_per_atom": 21.77, "density_g_per_cm3": 11.33, "formation_energy_eV_per_atom": -0.097, "band_gap_eV": 0.0, "magnetic_order": "none"}, "measured": ["Measured at an unlisted temperature: a = 6.397 Å (Stingl et al., Zeitschrift für Kristallographie 202, 163, 1992; COD 8104490). The relaxed volume is 0.2% smaller. In the measured cell, the relaxed fractional coordinates put every atom within 0.02 Å of its measured place."], "notes_on_the_results": {"notes": ["Relaxed OsTe₂: space group Pa-3, 12 atoms in the primitive cell, 21.77 Å³ per atom, 11.33 g/cm³", "Neighbours: Os has 6 Te at 2.64 Å [OsTe₆ octahedron, angles 84 to 96°]. Te has 3 Os at 2.64 Å and 1 Te at 2.84 Å.", "Formation energy: −0.097 eV per atom, from hcp Os (space group P6_3/mmc) and trigonal Te (space group P3_121).", "Magnetism: no moments. No lower state came from starting with parallel spins.", "Band gap (PBEsol): none, as the valence and conduction bands overlap, by at least 0.20 eV. The density of states at the Fermi level, averaged over about 0.1 eV, is 0.06 per eV per atom."]}, "run_times": {"this_calculation": ["PBEsol single point, 5 runs (12 atoms): from 6 s (128 k-points, spin-polarised, light settings) to 22 s (432 k-points) on 4 vCPUs (AMD EPYC), summing to 63 s.", "PBEsol relaxation (12 atoms, 128 k-points, 5 steps): 14 s on 4 vCPUs (AMD EPYC).", "PBEsol single point with band energies, 2 runs (12 atoms, 250 k-points): 7 s (bands at 9 k-points) and 12 s (bands at 60 k-points) on 4 vCPUs (AMD EPYC).", "PBEsol single point with band energies (12 atoms, 250 k-points, bands at 196 k-points): 13 s on 16 vCPUs (Intel Xeon).", "Together these used 9.9 vCPU-minutes."]}}